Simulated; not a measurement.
{"formula": "SrIn2Se4", "space_group": "Fddd", "property": "point defect", "of": {"defect": "interstitial In"}, "method": {"name": "HSE06 supercell at one k-point, with the atoms held where r²SCAN+rVV10 left them after a search in PBEsol, and corrected for its size", "program": "VASP 6.6.1, with our DFT code for the band gap and the permittivities, and pydefect 0.10.1 for the correction", "known_error": "This sort of defect wasn't checked systematically, but donors' levels deeper than 0.1 eV were 0.3 eV from measured ones on average, and anion vacancies' 0.5 eV."}, "notes": ["Charges from +3 to +1 were calculated, in a supercell of 56 atoms whose images lie 12.9 Å apart. There, at one mean-value k-point, away from Γ, VASP relaxed eight defect structures with PBEsol, and then, with r²SCAN+rVV10, the best at each charge that the defect held. A relaxation stops, often at its first step in the second functional, once it is predicted to gain under 4 meV more in the first or 8 meV in the second, and that gain is counted. One that runs out of steps may have up to 50 meV left. The size correction (after Kumagai and Oba) uses a static permittivity of 8.7 to 11.7 by axis.", "Only its likeliest places were calculated, so a lower one may have been missed. Only the nearest neighbours are listed, so longer bonds may be left out.", "The remaining notes are on the crystal's structure and ground state.", "The gap in r²SCAN+rVV10 is typically 20 to 30% too narrow, by our tests."], "caution": "Some of these results are doubtful; see the notes after them.", "structure": {"origin_choice": 2, "cell": {"a": 13.551, "b": 21.907, "c": 21.977}, "sites": [["Sr", "8a", 0.125, 0.125, 0.125], ["Sr", "8b", 0.125, 0.125, 0.625], ["Sr", "16f", 0.125, 0.3722, 0.125], ["In", "32h", 0.0883, 0.0001, 0.9458], ["In", "32h", 0.1248, 0.2506, 0.4888], ["Se", "32h", 0.0014, 0.0901, 0.4999], ["Se", "32h", 0.0012, 0.3409, 0.2498], ["Se", "32h", 0.0094, 0.0014, 0.1577], ["Se", "32h", 0.0178, 0.2514, 0.5889]], "relaxed_in": "r²SCAN+rVV10", "starting_structure": "a calculated one from the Materials Project"}, "values": {"host_band_gap_eV": 2.55, "stable_charges": null, "transition_levels": [{"charges": "+3/+1", "above_valence_band_eV": 0.45, "below_conduction_band_eV": 2.1}, {"charges": "+1/0", "above_valence_band_eV": null, "below_conduction_band_eV": null}]}, "ground_state": {"method": "r²SCAN+rVV10", "program": "our DFT code", "energy_above_hull_meV_per_atom": 0, "magnetic_order": "none"}, "notes_on_the_results": {"notes": ["VASP then ran HSE06 on three of the defect's structures and on the perfect cell, with the atoms held. Those are the states that were stable in r²SCAN or might become so, and the hybrid hasn't tested any other charge. The valence-band top is the perfect cell's highest level, moved by r²SCAN's step from its k-point to the true top, and the gap of 2.6 eV is HSE06's by our DFT code.", "The study in r²SCAN has these doubts. No charge more negative than +1 was calculated. The defect may rearrange again to take more carriers, so which of those are stable isn't known. The hybrid ran only on its structures, so a level beside a charge of 0 isn't settled here either.", "As the Fermi level rises through the gap, the defect's charge seems to go from +3 to +1, then 0. (+3/+1) lies 0.45 eV above the valence-band top and 2.10 eV below the conduction-band bottom. It takes more than one electron at once (negative U), and there the charge +2 lies 0.12 eV higher. (+1/0) is shallow: no supercell had that charge, and a hydrogen-like model with a calculated band mass of 0.23 free-electron masses binds it by roughly 0.028 eV. No negative state was found to be stable in the gap.", "Counting from the valence-band top, the study from r²SCAN+rVV10's energies, in the same gap, has (+3/+1) at 0.36 eV; (+1/0) shallow, about 0.028 eV from the conduction-band bottom by a hydrogen-like model. Not all of that study's levels are settled.", "At a charge of +3, it has 4 Se at 2.63 to 2.65 Å, and 2 Se atoms have moved 0.7 to 0.8 Å towards it. At a charge of +1, it has 8 Se at 3.05 to 3.60 Å, 4 In at 3.48 to 3.65 Å and 2 Sr at 3.58 Å.", "No run was made at a charge of 0, so a deeper state there isn't ruled out. No run was made at a negative charge, since the search stops where PBEsol shows no level of the defect's own for more electrons, so such a state isn't ruled out. No search was made for a distortion that traps its electron on the host's atoms, and one so light is taken to stay free.", "HSE06 often makes so wide a gap too narrow, by a few tenths of an eV or, in the widest, by over 2 eV, so levels may lie further from one edge or both than is given, and one just inside the true gap may be missed."]}, "run_times": {"this_property": ["Our DFT code, r²SCAN single point, 2 runs (56 atoms): 53 s (2×2×2 k-mesh) and 74 s (3×3×3 k-mesh) on 4 vCPUs (Intel Xeon 6975P-C).", "Our DFT code, r²SCAN single point with band energies, 3 runs (56 atoms): from 82 s (3×3×3 k-mesh, bands at 4 k-points) to 6.0 min (2×2×2 k-mesh, bands at 12 k-points) on 4 vCPUs, summing to 11 min.", "Our DFT code, HSE06 single point with band energies (56 atoms, 4 k-points, bands at 2 k-points): 10 min on 32 vCPUs (AMD EPYC).", "Our DFT code, r²SCAN DFPT Γ-point phonons, permittivity and Born charges with their ground state (56 atoms, 16 k-points, further k-points of its own for the field's response): 14 min on 16 vCPUs (AMD EPYC).", "pydefect, finite-size charge corrections, 14 runs: 2 to 3 s each on 4 vCPUs (Intel Xeon), summing to 31 s.", "Its runs, timed or not, include those on the perfect crystal, and the semilocal search for the defect's structures."]}}